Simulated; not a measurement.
{"material": "amorphous As₃₈Te₆₂", "family": "selector and phase-change alloys", "design": {"base": "Te", "second": "As", "second_percent": 38, "third": null, "third_percent": 0, "fourth": null, "fourth_percent": 0}, "nominal_atomic_percent": {"As": 38.0, "Te": 62.0}, "method": "One cell of this glass, which learned potentials quenched from the melt and DFT then relaxed. One cell's values scatter about the glass's. The melts were cooled under a load, which was chosen to bring six trial glasses near their measured densities. So fast a quench leaves more disorder than a real glass has, and the composition may really crystallise or unmix. VASP then calculated the cells in r²SCAN+rVV10 at one k-point, without spin. A cell counts as relaxed if no force is over 0.15 eV/Å. A learned potential proposes how the ions follow a strain or a field, and directions in which it slides are pinned. That can leave one cell's modulus a fifth too high. The moduli are Voigt's averages, an upper bound. Neighbours are counted within 0.4 Å of the sum of their covalent radii but not across four-membered rings, and their means are over the atoms. The mean bond length averages each kind of bond's median. The formation energy is from the elements' crystals and molecules, whose runs had their own cutoff and k-meshes, with no correction. The electrons' responses are plain r²SCAN's. The spectrum is of independent electrons on a finer mesh, with the empty bands raised by HSE06's shift. Tauc's line is fitted where α is 100,000 to 400,000 per cm. The index is at 1550 nm, from that spectrum alone. The index leaves out the defects' absorption, below the Tauc gap or under 0.25 eV in r²SCAN. A nearly gapless cell's index can be a fifth from the others'.", "check_against_measurements": {"summary": "Against measurements on chalcogenide films and glasses, this method's mean error, and its root-mean-square error in a change, were: density 3% low and 4% (32 cases, and 1 with no value); Young's modulus 14% low and 20% (32 cases); index 7% high and 11% (18 cases); dielectric constant κ 4% high and 24% (8 cases, and 2 with no value); Tauc gap 22% low and 29% (27 cases). Over amorphous materials of all sorts, they were 1% high and 2% for 50 bond lengths, and 1% high and 13% for 53 coordination numbers. Between like materials the Tauc gap did no better than predicting no change. There were too few cases to judge dielectric constant κ. No formation energy or thermal conductivity was compared.", "properties": {"density": {"bar": "met", "least_change_taken_as_resolved": "10%"}, "Young's modulus": {"bar": "missed, with an error in a change of 20%, against a bar of 13% and 44% for predicting no change", "least_change_taken_as_resolved": "22%"}, "refractive index": {"bar": "missed, with an error in a change of 11%, against a bar of 3.5% and 22% for predicting no change", "least_change_taken_as_resolved": "13%"}, "mean bond length": {"bar": "missed, with an error in a change of 2.7% among films, against a bar of 2% and 22% for predicting no change", "least_change_taken_as_resolved": "4%"}, "mean coordination number": {"bar": "missed, with an error in a change of 13% (15% among films), against a bar of 10% and 69% for predicting no change", "least_change_taken_as_resolved": "17%"}}, "failed": {"Tauc gap, between like materials": "an error in a change of 29%, against a bar of 9% and 24% for predicting no change"}}, "atoms_in_the_cell": {"As": 38, "Te": 62}, "density_g_per_cm3": 5.541, "youngs_modulus_gpa": 21.376, "mean_coordination": 2.5, "mean_bond_length_angstrom": 2.681, "formation_energy_ev_per_atom": 0.111, "bulk_modulus_gpa": 16.493, "shear_modulus_gpa": 8.324, "failures": [], "structure_from_the_learned_potential": {"cubic_cell_side_angstrom": 14.708, "positions_angstrom": {"As": [[14.383, 14.519, 2.866], [6.908, 1.791, 0.721], [3.434, 2.142, 2.585], [4.575, 0.058, 13.572], [11.893, 12.968, 2.544], [8.109, 3.34, 2.208], [2.156, 9.234, 3.471], [14.37, 1.647, 8.111], [12.436, 11.119, 6.659], [0.256, 13.31, 10.331], [6.133, 0.805, 6.02], [11.865, 8.712, 12.985], [0.19, 1.044, 10.467], [3.299, 3.104, 10.279], [3.996, 5.464, 9.995], [7.095, 8.724, 1.968], [13.343, 9.823, 4.774], [7.376, 9.586, 14.358], [4.305, 3.682, 0.882], [6.412, 5.691, 10.4], [11.311, 5.482, 11.068], [6.674, 13.339, 7.241], [3.606, 9.992, 1.608], [2.747, 13.408, 12.607], [1.265, 4.089, 11.367], [11.26, 8.553, 4.447], [14.446, 10.795, 8.125], [11.374, 4.878, 13.44], [4.832, 7.836, 1.423], [3.989, 11.276, 12.246], [5.154, 11.773, 10.089], [2.024, 5.385, 7.486], [12.676, 4.684, 6.576], [13.527, 11.007, 2.582], [8.601, 1.478, 3.76], [7.172, 12.894, 11.205], [13.214, 3.762, 8.799], [1.935, 12.77, 0.191]], "Te": [[2.429, 2.801, 7.813], [0.942, 8.892, 6.843], [13.435, 6.603, 13.513], [9.218, 5.849, 4.324], [0.305, 5.236, 5.496], [0.239, 1.883, 4.476], [6.679, 5.459, 13.152], [8.222, 13.174, 5.147], [4.378, 3.471, 4.702], [14.46, 3.488, 2.238], [4.925, 8.219, 6.174], [5.363, 0.389, 2.379], [9.03, 0.335, 1.305], [11.903, 7.016, 7.515], [12.858, 9.714, 10.739], [12.484, 13.722, 0.043], [10.581, 12.147, 13.207], [9.349, 14.586, 12.754], [0.237, 5.662, 9.479], [1.903, 10.04, 11.144], [3.328, 6.954, 4.246], [2.853, 5.944, 12.35], [5.244, 8.158, 13.474], [11.035, 9.069, 1.847], [9.467, 3.822, 10.164], [13.209, 2.925, 13.54], [7.561, 9.834, 7.7], [4.212, 11.648, 5.663], [11.863, 0.327, 8.095], [6.179, 4.963, 3.07], [6.568, 2.336, 8.151], [6.061, 8.26, 10.215], [3.699, 14.433, 5.52], [2.338, 5.423, 1.235], [9.361, 5.832, 7.314], [5.309, 11.467, 3.001], [9.774, 7.293, 12.207], [5.814, 0.774, 11.342], [0.384, 8.076, 1.937], [8.649, 10.521, 11.433], [8.43, 14.0, 9.137], [1.251, 9.01, 13.864], [12.486, 0.933, 11.626], [11.894, 6.125, 3.599], [14.419, 11.516, 14.072], [8.427, 3.119, 12.655], [12.357, 12.77, 9.908], [11.064, 2.035, 4.42], [8.651, 10.42, 5.245], [9.709, 11.471, 2.093], [6.052, 4.902, 7.251], [1.198, 12.99, 7.894], [1.031, 0.494, 0.675], [10.07, 9.958, 9.13], [3.283, 8.761, 8.54], [6.352, 11.927, 14.688], [0.892, 12.379, 3.719], [4.162, 14.124, 9.51], [12.321, 13.601, 5.716], [11.892, 2.305, 1.705], [3.149, 2.301, 13.565], [8.335, 6.491, 1.344]]}}, "structure_relaxed_by_dft": {"cubic_cell_side_angstrom": 14.773, "positions_angstrom": {"As": [[13.99, 0.131, 3.549], [6.955, 1.866, 0.562], [3.572, 2.034, 2.655], [4.344, 0.07, 13.649], [11.732, 12.929, 2.672], [8.123, 3.504, 2.025], [2.162, 9.486, 3.459], [0.057, 1.57, 8.343], [12.25, 11.44, 6.64], [14.596, 13.233, 10.578], [6.153, 0.67, 6.109], [12.274, 8.562, 13.245], [0.184, 0.893, 10.794], [3.599, 3.344, 10.642], [4.098, 5.757, 10.209], [6.911, 8.746, 1.854], [12.991, 9.844, 4.921], [7.437, 9.752, 14.367], [4.246, 3.529, 0.813], [6.553, 5.8, 10.015], [11.72, 5.219, 11.333], [6.816, 13.246, 7.187], [3.5, 10.18, 1.459], [2.619, 13.316, 12.769], [1.498, 4.125, 11.709], [10.939, 8.65, 4.332], [14.166, 10.715, 8.149], [11.37, 4.746, 13.701], [4.674, 7.994, 1.08], [4.14, 11.365, 12.677], [5.047, 11.678, 10.354], [2.358, 5.396, 7.848], [13.22, 4.463, 6.6], [13.444, 11.08, 2.825], [8.35, 1.614, 3.607], [7.169, 12.836, 11.245], [13.573, 3.64, 8.879], [1.864, 12.784, 0.331]], "Te": [[2.764, 2.668, 8.24], [0.572, 8.928, 6.615], [13.51, 6.316, 13.961], [9.524, 5.517, 4.472], [0.777, 5.324, 5.709], [0.518, 2.148, 4.715], [6.913, 5.614, 13.291], [8.293, 13.44, 5.05], [4.572, 3.542, 4.621], [0.002, 3.685, 2.364], [4.909, 8.308, 6.454], [5.61, 0.389, 2.296], [9.167, 0.495, 1.272], [12.275, 6.797, 7.457], [13.257, 9.175, 10.882], [12.5, 13.713, 0.257], [10.694, 11.996, 12.297], [9.366, 14.436, 12.686], [0.448, 5.648, 9.678], [1.258, 9.526, 11.165], [3.49, 7.346, 4.277], [3.184, 5.859, 12.748], [5.415, 8.383, 13.291], [11.034, 9.099, 1.721], [9.694, 3.847, 10.304], [13.202, 2.851, 13.948], [8.163, 9.817, 7.189], [4.232, 11.748, 5.563], [12.041, 0.946, 7.996], [6.206, 5.085, 2.999], [6.942, 2.166, 8.232], [6.25, 8.386, 9.737], [3.61, 14.483, 5.622], [2.362, 5.336, 1.433], [9.743, 5.739, 7.368], [5.239, 11.536, 2.939], [10.35, 7.445, 11.793], [5.655, 0.66, 11.392], [0.374, 8.04, 2.186], [8.491, 10.434, 11.189], [8.388, 14.067, 9.169], [1.178, 8.832, 14.006], [12.477, 0.991, 11.826], [12.038, 6.259, 3.624], [14.593, 11.278, 14.358], [8.351, 3.151, 12.65], [11.971, 13.304, 9.867], [10.69, 2.59, 4.653], [8.655, 10.656, 4.638], [9.764, 11.582, 1.502], [6.334, 4.834, 7.426], [0.935, 12.851, 8.211], [0.252, 0.166, 0.532], [10.799, 9.875, 8.196], [2.791, 8.538, 8.396], [6.129, 12.131, 14.35], [0.486, 12.655, 4.103], [4.076, 14.006, 9.593], [11.876, 14.713, 5.4], [11.956, 2.606, 2.043], [2.629, 2.038, 14.082], [8.392, 6.826, 0.667]]}}, "run_times": ["melt and quench on a learned NEP in LAMMPS, and an anneal on PET-MAD-S 1.6, 6 runs (100 atoms): 661 to 694 s each on 4 vCPUs (Intel Xeon).", "r²SCAN+rVV10 relaxation in VASP, 6 runs (100 atoms): 1,361 to 3,893 s each on 16 vCPUs (AMD EPYC, Intel Xeon).", "r²SCAN response to a field in VASP, with no result, 3 runs: 74 to 11,698 s each on 16 vCPUs (AMD EPYC, Intel Xeon).", "r²SCAN+rVV10 elastic constants in VASP, 5 runs (100 atoms): 885 to 1,759 s each on 16 vCPUs (AMD EPYC, Intel Xeon).", "HSE06 levels in VASP, 4 runs (100 atoms): 166 to 218 s each on 16 vCPUs (AMD EPYC, Intel Xeon).", "r²SCAN optical spectrum in VASP, 4 runs (100 atoms): 454 to 770 s each on 16 vCPUs (AMD EPYC, Intel Xeon).", "r²SCAN response to a field in VASP (100 atoms): 4,626 s on 16 vCPUs (AMD EPYC).", "r²SCAN+rVV10 force constants in VASP (100 atoms): 753 s on 16 vCPUs (Intel Xeon).", "r²SCAN+rVV10 elastic constants in VASP, with no result: 1,554 s on 16 vCPUs (Intel Xeon)."]}